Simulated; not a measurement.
{"formula": "V5CrMn6", "space_group": "Immm", "property": "magnetic moments under pressure", "method": {"name": "r²SCAN, from cells of slightly less and more volume with the shape and atoms relaxed, at 0 K", "program": "dft", "known_error": "In our tests of r²SCAN on three strongly magnetic metals, the net moment's fall with pressure was within 12% of the measured one in two of them, but three times too small in YFe₂, and in 29 crystals whose d ln m/d ln V was 1 or more, another meta-GGA found no magnetic order in half, and typically differed by a factor of two in the rest."}, "notes": ["r²SCAN can give V, Cr or Mn moments that are too large, or that the real metal lacks, and may then make it far too soft. In one test, on ten metals in which a third or more of the atoms were of those elements and had at least 1 μB, three bulk moduli were 24 to 43% below the measured ones, and the rest within 18%.", "The remaining notes are on the crystal's structure and ground state.", "r²SCAN can give a metal moments that are too large, or that the real one lacks, and can choose the wrong order.", "r²SCAN's large moments on V made several metals' volumes over 5% too large in our tests."], "values": {"log_moment_slope_with_log_volume": 1.45, "hydrostatic_bulk_modulus_GPa": 90.3}, "structure": {"cell": {"a": 4.235, "b": 6.004, "c": 12.709}, "sites": [["V", "2a", 0, 0, 0], ["V", "4i", 0, 0, 0.3353], ["V", "4j", 0.5, 0, 0.1671], ["Cr", "2d", 0.5, 0, 0.5], ["Mn", "4h", 0, 0.2532, 0.5], ["Mn", "8l", 0, 0.2485, 0.1677]], "relaxed_in": "r²SCAN", "starting_structure": "a calculated one from the Alexandria database"}, "ground_state": {"method": "r²SCAN", "program": "dft", "energy_above_hull_meV_per_atom": 0, "magnetic_order": "ferrimagnetic"}, "notes_on_the_results": {"notes": ["With 2% less and more volume (steps of 0.02 in ln V), and the shape and atoms relaxed, in the same magnetic order, the pressure changes by +1.87 and −1.74 GPa, which is a bulk modulus of 90.3 GPa. Each 1% of volume changes a by 0.32%, b by 0.37% and c by 0.32%.", "The integral of the spin density's size, which is 2.84 μB per atom, changes by −2.98% when squeezed and by +2.81% when stretched, so d ln m/d ln V is 1.45. The net moment changes by −0.072 and +0.061 μB per formula unit."]}, "run_times": {"this_property": ["r²SCAN relaxation in a fixed cell, 8 runs (12 atoms, 540 k-points, spin-polarised): from 22 s (3 steps) to 62 s (4 steps) on 16 vCPUs, summing to 5.6 min."]}}